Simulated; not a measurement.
{"formula": "Ca3MnSc3Se8", "space_group": "R-3m", "property": "magnetic ground state among collinear orders", "method": {"name": "r²SCAN", "program": "dft", "known_error": "On metals of V to Ni other than oxides and halides in our tests, it told rightly whether a magnet has a net moment or is an antiferromagnet in 82 of 96, made strong magnets' net moments 14% too large on average, and gave moments to 13 of 22 that have no magnetic order. Its competing phases and elements may have used any of our builds. Put on one zero, their energies agreed within 0.13 meV per atom in nine of ten, but about one magnetic run in fifty ended in another state."}, "notes": ["The moments are spins alone, and a site's is that within a sphere whose radius is about 0.4 of its atom's shortest bond.", "Plain r²SCAN's moments in the antiferromagnetic metals that we tested were about right where the measured ones are large, but 1 to 2 μB too high where those are about 2 μB or less. Plain r²SCAN also gives moments, small or large, to many metals that have no magnetic order.", "Without a U, r²SCAN can turn an insulating sulfide or selenide with moments into a metal, as r²SCAN did GaV₄S₈ in our tests, though most such metals had no gap in HSE06 either."], "caution": "Some of these results are doubtful; see the notes after them.", "structure": {"cell": {"a": 7.885, "c": 20.011}, "sites": [["Ca", "9d", 0.5, 0, 0.5], ["Mn", "3a", 0, 0, 0], ["Sc", "9e", 0.5, 0, 0], ["Se", "6c", 0, 0, 0.2563], ["Se", "18h", 0.1651, 0.8349, 0.5908]], "relaxed_in": "r²SCAN", "starting_structure": "a calculated one from the Alexandria database"}, "values": {"magnetic_order": "antiferromagnetic", "kind_of_order_is_decided_in_this_method": false, "net_moment_μB_per_formula_unit": 0.0, "site_moments_μB": {"Mn": [4.44, -4.44], "Sc": [0.03, -0.03]}, "list_of_orders": [{"order": "the ground state's order (spins opposed in none of the Mn–Mn pairs at 7.88 Å and all at 8.08 Å)", "energy_meV_per_magnetic_atom": -1.7}, {"order": "spins opposed in 2/3 of the Mn–Mn pairs at 7.88 Å and 2/3 at 8.08 Å", "energy_meV_per_magnetic_atom": -1.0}, {"order": "spins opposed in 2/3 of the Mn–Mn pairs at 7.88 Å and 1/3 at 8.08 Å", "energy_meV_per_magnetic_atom": -0.8}, {"order": "parallel spins", "energy_meV_per_magnetic_atom": 0}]}, "ground_state": {"method": "r²SCAN", "program": "dft", "energy_above_hull_meV_per_atom": 60}, "notes_on_the_results": {"notes": ["By their coarse meshes of k-points, the list's energies can be several meV off.", "The magnetic order is undecided, since the lowest states are too close to rank with confidence. One of them has a net moment of 4.9 μB per formula unit, and the values are for another. Spins are parallel out to 7.88 Å, and opposed in all of the Mn–Mn pairs at 8.08 Å and in all at 11.29 Å. The spins form alternating (001) layers, 6.7 Å apart. With its spins parallel, the net moment is 4.92 μB per formula unit, which counts the spin outside the spheres too.", "This is the lowest state found from six collinear starts. The list's distances and energies, per Mn, are from rougher runs with fewer k-points, on the structure relaxed from parallel spins. With the full k-points, and relaxed only where that promised a gain, this state lies 2.5 meV per Mn below parallel spins. Relaxing this order promised next to no gain, so its structure is the one to which the parallel start relaxed.", "The ground state's Fermi level lies about 0.5 eV above a gap of about 0.5 eV, with 2 electrons between them for every 30 atoms."]}}